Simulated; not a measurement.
{"formula": "Zn5Ga2", "space_group": "I4/mmm", "property": "plasma frequency and Fermi velocity", "method": {"name": "r²SCAN", "program": "The DFT code and BoltzTraP2 26.3.1", "known_error": "In our tests on 28 metals, its plasma frequencies missed the measured ones by 13% in the median and were mostly too high, most of all in the magnets Fe and FeSn, at 1.7 and 2.6 times the measured."}, "notes": ["BoltzTraP2 interpolated the bands from 3240 irreducible k-points. The sums over the Fermi surface are at 300 K, without spin–orbit coupling. The plasma frequency is Drude's, unscreened. All electrons are taken to have one mean free path λ, which isn't calculated. Correlations that make electrons heavier are left out."], "caution": "The crystal's structure or ground state is in some doubt; see the notes after the results.", "structure": {"cell": {"a": 2.781, "c": 27.543}, "sites": [["Zn", "2a", 0, 0, 0], ["Zn", "4e", 0, 0, 0.1347], ["Zn", "4e", 0, 0, 0.4323], ["Ga", "4e", 0, 0, 0.2914]], "relaxed_in": "r²SCAN", "starting_structure": "a calculated one from the Alexandria database"}, "values": {"plasma_frequency_eV": 10.0, "rms_fermi_velocity_1e5_m_per_s": 14.4, "resistivity_times_mean_free_path_1e-16_ohm_m2": 7.41, "lowest_plasma_frequency_eV": 8.99, "highest_plasma_frequency_eV": 10.47, "resistivity_times_mean_free_path_along_best_axis_1e-16_ohm_m2": 6.92, "resistivity_times_mean_free_path_along_worst_axis_1e-16_ohm_m2": 8.65}, "ground_state": {"method": "r²SCAN", "program": "dft", "energy_above_hull_meV_per_atom": 64, "magnetic_order": "none"}, "notes_on_the_results": {"notes": ["The plasma frequency is 10.47 eV in the ab plane and 8.99 along c, with a root mean square of 10.00. On their own k-mesh, these sums have 0.28 states per eV and atom at the Fermi level.", "The resistivity times λ is 6.92 × 10⁻¹⁶ Ω m² in the ab plane and 8.65 along c, with a harmonic mean of 7.41.", "The remaining notes are on the crystal's structure and ground state.", "Learned potentials relaxed some other structures of this formula and put them higher, and DFT didn't calculate them, so one may still be lower."]}, "run_times": {"this_property": ["r²SCAN single point with band energies, 2 runs (7 atoms, 400 k-points): 12 s (bands at 84 k-points) and 20 s (bands at 210 k-points) on 4 vCPUs (AMD EPYC).", "r²SCAN single point with band energies, 10 runs (7 atoms, 400 k-points): from 9 s (bands at 483 k-points) to 14 s (bands at 1,080 k-points) on 16 vCPUs (AMD EPYC), summing to 1.8 min.", "BoltzTraP2, band interpolation and Boltzmann transport, 4 runs (7 atoms, 6 bands): from 14 s (210 irreducible k-points) to 33 s (1,218 irreducible k-points) on 4 vCPUs (AMD EPYC), summing to 86 s.", "BoltzTraP2, band interpolation and Boltzmann transport (7 atoms, 6 bands, 3,240 irreducible k-points): 43 s on 32 vCPUs (AMD EPYC).", "Together these used 60 vCPU-minutes."]}}